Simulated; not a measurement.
{"formula": "Ba4Hf3O10", "space_group": "I4/mmm", "property": "spin–orbit splittings at the band edges", "method": {"name": "r²SCAN with spin–orbit coupling", "program": "dft", "known_error": "In our tests on 11 semiconductors with no atom heavier than tellurium, r²SCAN's split-off energies were typically 5% under the measured ones (in Carrier and Wei, arXiv:cond-mat/0403409), while its gaps are usually too narrow, and its spin splittings have had only one test against measurement (Sakano et al., arXiv:1205.3005)."}, "notes": ["The bands, and so the gap, were made self-consistent with spin–orbit coupling, with no atom moved.", "The crystal has an inversion, which with time reversal keeps every level twofold, so no band's spins are split.", "Coordinates of k are in the reciprocal axes of the conventional cell.", "The remaining notes are on the crystal's structure and ground state.", "The gap in r²SCAN is typically 20 to 30% too narrow, by our tests."], "structure": {"cell": {"a": 4.175, "c": 30.162}, "sites": [["Ba", "4e", 0, 0, 0.2963], ["Ba", "4e", 0, 0, 0.4313], ["Hf", "2a", 0, 0, 0], ["Hf", "4e", 0, 0, 0.1394], ["O", "4c", 0, 0.5, 0], ["O", "4e", 0, 0, 0.0693], ["O", "4e", 0, 0, 0.2082], ["O", "8g", 0, 0.5, 0.1386]], "relaxed_in": "r²SCAN", "starting_structure": "a calculated one from the Alexandria database"}, "values": {"r²SCAN_gap_without_the_coupling_eV": 4.2, "r²SCAN_gap_with_the_coupling_eV": 4.16, "valence_top_at": "zone-boundary point k = (0.5, 0.5, 0)", "conduction_bottom_at": "Γ", "valence_spin_splitting_meV": 0, "valence_spin_splitting_coefficient_α_eV_Å": 0, "conduction_spin_splitting_meV": 0, "conduction_spin_splitting_coefficient_α_eV_Å": 0}, "ground_state": {"method": "r²SCAN", "program": "dft", "energy_above_hull_meV_per_atom": 0, "magnetic_order": "none"}, "notes_on_the_results": {"notes": ["Without the coupling, the conduction edge at Γ has three levels within 116 meV. With it, the second pair of levels there lies 125 meV higher than the first, and the third 160 meV higher. The closest fit to one threefold level has a split-off energy of 94 meV. That doesn't count as a value, since without the coupling another level lies only 149 meV beyond them, and may be among those pairs.", "Without the coupling, the valence edge isn't a threefold level that lies clear of the other bands, so it gets no split-off energy."]}, "run_times": {"this_property": ["r²SCAN+SOC single point with band energies (17 atoms, 49 k-points, with a search for the band edges): 6.1 min on 16 vCPUs (Intel Xeon)."]}}